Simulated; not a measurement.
{"material": "amorphous SiO₂/largely crystalline HfO₂ with an oxide layer of 75% B and 25% Ag", "family": "dipole layers between amorphous silica and largely crystalline hafnia", "design": {"dopant": "Ag", "codopant": "B", "share": 75}, "added_cations_1e14_per_cm2": {"Ag": 1.81, "B": 5.44}, "method": "Learned potentials made this structure. NEP89 quenched the two films, and PET-MAD relaxed them, and then, with every mass set to 25 u, melted the middle of the stack at 5000 K, held it at 3200 K for 4.5 ps, cooled it to 1400 K in 9 ps and then to 100 K, and relaxed it. r²SCAN at 500 eV (PAW, Γ point, dipole correction) then relaxed it for up to 12 steps, towards 0.12 eV/Å. Atoms tagged 0 stayed where the potentials put them, and those tagged 2 moved as one body. The undoped stacks' and crystalline oxides' values were calculated beforehand in the DFT code, with the same PAW files. A threshold shift is the vacuum step of a blank, which is the same stack with a layer of HfO₂, less this stack's.", "check_against_measurements": "This method missed its check: for six elements, differences between mean shifts were 0.32 V off, where 0.25 was allowed and predicting no change gives 0.44. That supports a large change's direction, and not its size. The other quantities are unchecked. No measured shift was compared for Ag. No measured shift was compared for B.", "limits": "There is no silicon channel, gate metal or fixed charge, and the layer was put at the interface by hand. The potentials have no explicit long-range electrostatics. PET-MAD's energies favour large dipoles more than r²SCAN's do, so it probably exaggerates differences between layers. The slab's free faces can set its gap. The melt's height is fixed by an assumed volume for each oxide, which the added thickness mostly repeats.", "note": "This is one small glass. Its step scatters from glass to glass by 0.6 to 1.2 V, depending on the layer, so only the mean of many is a prediction. A state's shares are as the DFT code divides it among the atoms, and another division would give other shares.", "zero_of_the_shifts": "The blank only adds HfO₂ to HfO₂, which should shift nothing, yet its vacuum step lies 0.26 ± 0.05 V from that of the stack with no layer, for an unknown cause. So the zero of these shifts is unsure by about that much, and those from the blank were mostly more negative than the measured ones.", "threshold_shift_of_all_cells_V": {"mean": -0.613, "standard_error": 0.095, "cells": 127, "mean_from_the_stack_with_no_layer": -0.352}, "r2SCAN": {"vacuum_step_hafnia_less_silica_eV": 0.931, "slab_gap_eV": 2.521, "highest_filled_state_shares": {"O": 0.42, "Si": 0.0, "Hf": 0.02, "B": 0.01, "Ag": 0.54}, "lowest_empty_state_shares": {"O": 0.61, "Si": 0.19, "Hf": 0.0, "B": 0.02, "Ag": 0.18}, "threshold_shift_V": -2.571, "largest_force_left_eV_per_angstrom": 0.076, "dopants": {"Ag": {"effective_coordination_number": 3.34, "oxygen_bond_angstrom": 2.319, "share_of_its_oxygens_on_Si": 0.43, "share_of_its_oxygens_on_Hf": 0.71}, "B": {"effective_coordination_number": 2.93, "oxygen_bond_angstrom": 1.365, "share_of_its_oxygens_on_Si": 0.53, "share_of_its_oxygens_on_Hf": 0.33}}, "Si_O_Si_bridges": 42, "oxygens_on_one_Si": 11, "O_O_bonds": 0}, "HSE06_on_that_structure": {"vacuum_step_hafnia_less_silica_eV": 0.908, "slab_gap_eV": 3.701}, "structure_from_the_learned_potentials": {"cell_angstrom": [10.5, 10.5, 28.0], "elements": "O O Si O Si O Si O O O O Si O Si O O Si O O O O O O Si O O O O Si O O O Si Si Si O O Si O O Si O Si O O Si Si O O Si O Si Si O Si Si O O O O O O O O O O O Si O O Si Si O O Hf Hf O O O Hf Hf O O O O Hf Hf O Hf O Hf Hf O O O O O O O Hf Hf O O O O O O O O O Hf Hf O O O Hf Hf O O Hf O Hf O O O O Hf O Hf Hf O Hf Hf O O O O O Hf O Hf O O O O B O O B O B B O Ag O O Ag O B O O B", "tags": "000011001110110101010000001100001000010110110011101011110100011001001010111221221112122122212111212211112111122112121222212221112221122212121221111111111111111111", "positions_angstrom": [[2.664, 7.051, 7.267], [5.564, 3.476, 7.739], [6.219, 0.589, 6.769], [2.446, 10.055, 8.679], [4.207, 4.274, 11.568], [7.864, 2.376, 10.189], [6.163, 3.412, 6.238], [1.375, 8.033, 5.234], [6.456, 10.254, 12.744], [6.676, 6.468, 9.806], [9.649, 8.72, 11.547], [8.824, 4.387, 7.056], [4.751, 5.835, 11.54], [6.171, 3.816, 13.929], [7.292, 1.156, 7.881], [10.368, 4.253, 12.03], [5.41, 6.345, 5.745], [4.075, 7.226, 9.538], [6.736, 7.254, 5.435], [10.452, 10.444, 9.729], [0.376, 8.959, 7.486], [8.032, 5.595, 7.736], [9.531, 3.603, 8.296], [0.558, 3.048, 8.318], [3.46, 4.846, 8.317], [6.916, 9.828, 6.034], [4.984, 3.62, 12.817], [7.882, 10.202, 10.392], [0.179, 8.973, 5.888], [4.008, 6.889, 5.051], [3.392, 2.081, 8.339], [5.607, 4.732, 5.421], [1.147, 3.368, 11.488], [7.649, 8.38, 6.226], [3.836, 6.4, 8.194], [9.908, 4.815, 5.916], [5.872, 1.86, 5.772], [9.469, 10.222, 10.998], [5.21, 6.528, 7.343], [1.084, 8.13, 9.839], [8.175, 1.768, 14.862], [7.77, 8.082, 7.836], [5.32, 6.983, 10.544], [9.241, 6.876, 9.72], [9.162, 8.438, 5.588], [3.307, 0.58, 7.716], [7.916, 6.784, 8.794], [9.499, 0.752, 12.209], [0.919, 2.084, 12.472], [0.934, 4.253, 5.81], [2.587, 4.095, 11.758], [4.21, 3.451, 8.602], [7.154, 1.194, 9.519], [5.562, 3.895, 15.381], [0.976, 9.442, 8.894], [6.341, 9.925, 11.199], [0.987, 2.714, 5.188], [4.613, 3.522, 10.185], [1.383, 4.032, 7.34], [1.86, 5.415, 5.177], [4.829, 0.07, 7.465], [1.041, 3.042, 9.882], [5.743, 0.549, 10.174], [2.594, 0.757, 6.261], [7.766, 3.491, 6.257], [7.216, 2.576, 13.812], [0.278, 0.039, 5.381], [2.464, 6.873, 5.647], [5.729, 8.446, 11.12], [0.528, 1.597, 7.57], [10.362, 7.525, 10.7], [1.073, 1.298, 6.04], [5.193, 5.399, 17.419], [10.315, 5.102, 17.318], [8.829, 5.166, 18.736], [2.576, 8.691, 22.529], [1.106, 8.694, 21.135], [7.804, 2.137, 16.394], [9.077, 8.702, 20.928], [2.578, 1.689, 22.528], [8.903, 8.666, 18.7], [10.22, 6.893, 19.244], [7.753, 6.92, 18.699], [1.43, 10.442, 22.949], [9.279, 5.99, 13.279], [2.577, 5.187, 22.526], [10.494, 3.44, 21.413], [2.333, 5.037, 17.218], [7.831, 5.192, 22.513], [3.875, 6.94, 22.898], [5.24, 6.941, 21.423], [3.736, 1.705, 18.759], [3.874, 10.44, 22.904], [7.707, 3.322, 18.871], [10.474, 8.672, 17.404], [4.952, 8.702, 17.315], [9.077, 1.691, 20.931], [5.248, 1.614, 17.311], [1.109, 5.19, 21.13], [5.238, 10.441, 21.425], [3.737, 5.259, 18.801], [10.332, 1.745, 17.319], [5.059, 10.422, 19.261], [1.929, 7.428, 15.764], [3.823, 8.695, 20.943], [1.854, 9.811, 15.862], [2.46, 7.106, 18.694], [4.999, 3.46, 19.135], [3.546, 8.763, 14.605], [6.352, 8.692, 21.129], [5.241, 3.44, 21.422], [1.15, 3.435, 17.777], [10.255, 3.432, 19.305], [6.355, 1.689, 21.136], [7.734, 0.08, 18.714], [10.496, 6.941, 21.411], [3.793, 8.627, 18.908], [9.128, 6.944, 22.881], [6.684, 10.439, 22.947], [7.83, 8.692, 22.514], [9.08, 5.193, 20.928], [6.723, 6.849, 16.753], [1.43, 3.441, 22.949], [9.126, 10.444, 22.891], [3.826, 1.688, 20.942], [0.476, 6.464, 11.72], [1.038, 0.076, 17.499], [10.24, 10.476, 19.263], [7.832, 1.69, 22.519], [10.492, 10.444, 21.416], [3.875, 3.437, 22.898], [6.189, 10.267, 17.434], [8.936, 1.715, 18.788], [6.355, 5.192, 21.128], [6.685, 3.445, 22.944], [1.433, 6.938, 22.944], [4.881, 6.944, 19.42], [9.125, 3.443, 22.884], [0.944, 6.796, 17.445], [3.826, 5.187, 20.942], [6.253, 3.547, 17.347], [1.108, 1.692, 21.134], [6.686, 6.943, 22.942], [7.573, 8.741, 17.054], [5.356, 7.288, 15.164], [10.189, 5.56, 12.395], [9.713, 1.966, 14.235], [7.778, 0.193, 14.66], [2.406, 8.664, 15.405], [2.52, 3.451, 19.212], [10.216, 1.628, 13.004], [8.093, 5.925, 14.015], [7.939, 6.642, 15.105], [3.687, 5.664, 15.391], [2.542, 10.286, 18.785], [7.64, 5.027, 17.055], [7.712, 4.09, 11.408], [5.733, 9.649, 14.97], [6.655, 10.171, 14.112], [7.088, 5.112, 13.424], [2.331, 1.821, 17.281], [4.836, 8.5, 14.93]]}, "structure_after_r2SCAN": {"cell_angstrom": [10.5, 10.5, 28.0], "elements": "O O Si O Si O Si O O O O Si O Si O O Si O O O O O O Si O O O O Si O O O Si Si Si O O Si O O Si O Si O O Si Si O O Si O Si Si O Si Si O O O O O O O O O O O Si O O Si Si O O Hf Hf O O O Hf Hf O O O O Hf Hf O Hf O Hf Hf O O O O O O O Hf Hf O O O O O O O O O Hf Hf O O O Hf Hf O O Hf O Hf O O O O Hf O Hf Hf O Hf Hf O O O O O Hf O Hf O O O O B O O B O B B O Ag O O Ag O B O O B", "tags": "000011001110110101010000001100001000010110110011101011110100011001001010111221221112122122212111212211112111122112121222212221112221122212121221111111111111111111", "positions_angstrom": [[2.664, 7.051, 7.267], [5.564, 3.476, 7.739], [6.219, 0.589, 6.769], [2.446, 10.055, 8.679], [4.34, 4.2, 11.548], [8.077, 2.231, 10.179], [6.163, 3.412, 6.238], [1.375, 8.033, 5.234], [6.703, 10.274, 12.666], [6.705, 6.501, 9.809], [9.743, 8.58, 11.496], [8.824, 4.387, 7.056], [4.796, 5.786, 11.526], [6.425, 3.719, 13.755], [7.292, 1.156, 7.881], [10.58, 4.106, 12.126], [5.41, 6.345, 5.745], [4.101, 7.21, 9.542], [6.736, 7.254, 5.435], [10.483, 10.379, 9.711], [0.376, 8.959, 7.486], [8.032, 5.595, 7.736], [9.531, 3.603, 8.296], [0.558, 3.048, 8.318], [3.46, 4.846, 8.317], [6.916, 9.828, 6.034], [5.238, 3.48, 12.652], [7.948, 10.077, 10.33], [0.179, 8.973, 5.888], [4.008, 6.889, 5.051], [3.392, 2.081, 8.339], [5.607, 4.732, 5.421], [1.305, 3.245, 11.47], [7.649, 8.38, 6.226], [3.836, 6.4, 8.194], [9.908, 4.815, 5.916], [5.872, 1.86, 5.772], [9.527, 10.086, 10.977], [5.21, 6.528, 7.343], [1.161, 8.065, 9.768], [8.455, 1.75, 14.726], [7.77, 8.082, 7.836], [5.339, 6.966, 10.563], [9.303, 6.824, 9.641], [9.162, 8.438, 5.588], [3.307, 0.58, 7.716], [7.936, 6.783, 8.793], [9.609, 0.592, 12.188], [1.096, 1.858, 12.283], [0.934, 4.253, 5.81], [2.741, 3.953, 11.762], [4.21, 3.451, 8.602], [7.255, 1.119, 9.517], [5.801, 3.734, 15.183], [1.005, 9.402, 8.888], [6.414, 9.879, 11.177], [0.987, 2.714, 5.188], [4.702, 3.497, 10.135], [1.383, 4.032, 7.34], [1.86, 5.415, 5.177], [4.829, 0.07, 7.465], [1.107, 3.053, 9.846], [5.834, 0.53, 10.171], [2.594, 0.757, 6.261], [7.766, 3.491, 6.257], [7.547, 2.544, 13.619], [0.278, 0.039, 5.381], [2.464, 6.873, 5.647], [5.728, 8.436, 11.146], [0.528, 1.597, 7.57], [10.457, 7.414, 10.618], [1.073, 1.298, 6.04], [5.447, 5.32, 17.111], [10.598, 5.022, 16.963], [9.142, 5.102, 18.423], [2.894, 8.6, 22.194], [1.423, 8.603, 20.8], [8.15, 2.186, 16.23], [9.394, 8.611, 20.593], [2.896, 1.598, 22.193], [9.228, 8.607, 18.382], [10.542, 6.804, 18.897], [8.063, 6.864, 18.415], [1.748, 10.351, 22.615], [9.386, 5.991, 12.988], [2.895, 5.096, 22.191], [10.811, 3.349, 21.078], [2.618, 4.957, 16.872], [8.148, 5.101, 22.178], [4.193, 6.848, 22.564], [5.558, 6.85, 21.088], [4.034, 1.604, 18.418], [4.191, 10.349, 22.569], [8.022, 3.274, 18.627], [10.781, 8.589, 17.074], [5.324, 8.517, 17.043], [9.394, 1.6, 20.596], [5.576, 1.519, 17.018], [1.426, 5.098, 20.795], [5.555, 10.35, 21.091], [4.006, 5.178, 18.486], [10.636, 1.658, 16.972], [5.354, 10.31, 18.93], [2.178, 7.392, 15.408], [4.14, 8.604, 20.608], [2.0, 9.789, 15.386], [2.763, 7.011, 18.346], [5.295, 3.371, 18.831], [3.793, 8.749, 14.28], [6.67, 8.601, 20.795], [5.559, 3.349, 21.088], [1.455, 3.347, 17.43], [10.577, 3.35, 18.958], [6.672, 1.598, 20.801], [8.051, 0.022, 18.395], [10.813, 6.85, 21.077], [4.096, 8.511, 18.596], [9.445, 6.853, 22.546], [7.002, 10.348, 22.613], [8.147, 8.601, 22.18], [9.398, 5.102, 20.593], [6.942, 6.813, 16.552], [1.748, 3.35, 22.615], [9.443, 10.353, 22.556], [4.144, 1.597, 20.607], [0.638, 6.259, 11.474], [1.327, -0.003, 17.13], [10.563, 10.402, 18.911], [8.149, 1.599, 22.184], [10.81, 10.353, 21.081], [4.192, 3.346, 22.564], [6.493, 10.165, 17.161], [9.243, 1.661, 18.465], [6.672, 5.101, 20.794], [7.003, 3.354, 22.609], [1.75, 6.847, 22.609], [5.19, 6.839, 19.089], [9.442, 3.352, 22.549], [1.236, 6.708, 17.104], [4.144, 5.096, 20.608], [6.549, 3.486, 17.135], [1.426, 1.601, 20.799], [7.004, 6.852, 22.608], [7.887, 8.671, 16.759], [5.582, 7.224, 14.844], [10.351, 5.442, 12.255], [9.997, 1.858, 14.122], [7.954, 0.19, 14.636], [2.607, 8.636, 15.027], [2.825, 3.355, 18.86], [10.421, 1.454, 12.898], [8.238, 5.904, 13.787], [8.124, 6.626, 14.86], [3.96, 5.598, 15.052], [2.867, 10.164, 18.354], [7.894, 4.987, 16.787], [7.918, 4.009, 11.279], [5.943, 9.591, 14.828], [6.864, 10.163, 14.031], [7.247, 5.059, 13.216], [2.647, 1.734, 16.933], [5.054, 8.431, 14.673]]}, "run_times": ["melt and quench of 2 cells with the learned potential PET-MAD, 64 runs (162 atoms): 2,825 to 5,617 s each on 4 vCPUs (AMD EPYC, Intel Xeon).", "r²SCAN relaxation, 127 runs (162 atoms): 125 to 1,172 s each on 16 vCPUs (AMD EPYC, Intel Xeon).", "HSE06 single point, 4 runs (162 atoms): 470 to 717 s each on 16 vCPUs (AMD EPYC, Intel Xeon)."]}